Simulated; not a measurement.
{"what": "the O 1s and Zn 2p XPS lines at a defect", "defect": "interstitial H", "place": "3.0 Å into the amorphous In₃GaZn₂O₈ from interface 1, amorphous In₃GaZn₂O₈ under amorphous HfO₂", "stack": "amorphous HfO₂ on amorphous In₃GaZn₂O₈", "series": ["XPS lines: interstitial H in a stack of amorphous HfO₂ on amorphous In₃GaZn₂O₈, by its depth at interface 1, amorphous In₃GaZn₂O₈ under amorphous HfO₂"], "model": "The clean cell has 260 atoms and is 11.0 × 11.0 Å in the plane. It repeats 14 Å of amorphous In₃GaZn₂O₈ and 12 Å of amorphous HfO₂, with no vacuum. The periodic stack has 14 Å of amorphous In₃GaZn₂O₈ and 12 Å of amorphous HfO₂, with two abrupt interfaces and no hydrogen. Both glasses were melted and quenched together, with walls to keep their cations from mixing, on the learned potential NEP89, and then annealed on the learned potential PET-MAD, while a restraint kept the layers from polarising along the normal. This one was chosen from 8 that r²SCAN relaxed, by their energies, gaps, built-in fields and odd coordinations. It was quenched as InGaZnO₄, and In then replaced half of the Ga, evenly in depth and on the sites with more neighbours. r²SCAN aged it by keeping whichever of 812 local disturbances lowered it, and relaxed its atoms and its period at a fixed area. The glass rearranged on that replacement, with atoms moving by up to 2.3 Å, so a site may have other neighbours than in the InGaZnO₄ stack. The disorder of so small a cell leaves a built-in field of about 0.4 V/nm in the amorphous In₃GaZn₂O₈, in r²SCAN. It is one model of many possible local structures.", "method": "XPS binding energies by ΔSCF in VASP 6.6.1, with plane waves to 420 eV and PAW potentials, in the screened hybrid HSE06, the meta-GGA r²SCAN and the GGA PBEsol, each self-consistent. A binding energy is the total energy with one core electron taken from one atom, less the ground state's, with the atoms held. The valence electrons relax about the hole. The hole is spherical and has no spin, and the other core electrons are frozen, so there are no multiplets, spin–orbit splittings, satellites or widths. The structures were relaxed beforehand in our DFT code's HSE06. The runs have the one k-point (¼, ¼, ¼). The electron leaves the cell, and the hole's periodic images are removed by this study's own solution of Komsa and Pasquarello's model, with the layers' calculated optical permittivities. That leaves a lone hole at its nearest interface, with the thick layer on each side going on for ever, and with any layer of under 8.5 Å between them as it is. No layer has free carriers. The defect has the lowest form that a search found near its site, from starts that were built by rule or proposed by learned potentials. It's named as it was built, and its bonds show what it became. Only a few of the added and near atoms have a hole. Most near ones were picked for a bond to an added atom or for the largest change of their potential in our DFT code, so they aren't typical. Each charge has the spin that a search for lower electronic states found in our DFT code, and keeps it with the hole. Of the charges that stayed at the defect, those given are up to three that HSE06 has lowest as the Fermi level crosses the upper half of the gap of amorphous In₃GaZn₂O₈, with the one at its top, and the neutral one of a bare O vacancy. None under −4 was tried, and those over +4 only for some impurities and added protons. The defect's own images are removed by that model too, with static permittivities, and its cell is lined up with the clean stack at the far atoms. The PAW files are Ga_d, H, Hf_sv_GW, In_d, O and Zn. VASP's warning from BRMIX comes once, as a charged cell's run starts from neutral atoms' densities, and is harmless there. Where mixing didn't settle, a run went on by direct minimisation, and any error from FEXCP is that first try's.", "known_errors": "Against measurements, this study's HSE06 values (r²SCAN's at metals) were off on average by 0.32 eV (28.4%) in 55 shifts of atoms at interfaces or defects (with the right sign in 50 of the 51 of 0.3 eV or more), 0.33 eV (12.1%) in 16 shifts between layers (with the right sign in 16 of the 16 of 0.3 eV or more) and 0.42 eV (42% of a typical shift of 1 eV) in 38 lines counted from another element's or from a metal's Fermi level. Our marks are 25% with nine right signs in ten for each of the first two groups, and 0.5 eV for the third. By those, the first misses. Without GeO₂'s values, whose miss led us to change Ge's PAW file, the first group was 0.29 eV (26.6%) off, and the first misses. 49 more measured values have no calculated one. A measured peak's assignment to a bonding is itself often inferred, and some were measured on another shell, as Ga's and Ge's 3d. Of the shifts in the first two groups, O's 12 were 0.50 eV (32.1%) off. As a test of the frozen core, HSE06's shifts between gas molecules were set against all-electron ΔSCF in PySCF: O 1s was, on average over 15 shifts, 0.02 eV (1%) off; Zn 2p was, on average over 2 shifts, 0.07 eV (5%) too small. In r²SCAN, a cell of twice the area moved six shifts in three clean stacks by up to 0.04 eV (4% of a shift of 1 eV), and a 4 × 4 mesh of k-points by up to 0.01. A shift between two layers includes this model's interface dipole. Its error can only be judged from the band offsets, which have the functional's own error too. Over this study's defects the size checks average 0.02, 0.03 and 0.07 eV at charges 0, ±1 and ±2 (about 9, 3 and 6% of the initial-state changes), though far-reaching forms have none. At ±3 and ±4, where few have one, the correction for the defect's images averages 0.4 eV (25%). No higher charge has one, so those are the least sure. ", "conventions": "A shift is positive where the binding energy is higher, and counts from a layer's mean line in the clean stack: O 1s and Zn 2p from that of the amorphous In₃GaZn₂O₈ and O 1s from that of the amorphous HfO₂. A mean line is that of the layer's regular inner atoms, with their mean initial state and the mean screening of up to three of them. A shift's initial-state part is that of the core's Kohn–Sham level in the ground state, and its final-state part is the rest, which comes from how the hole is screened. Where both layers have an element, each atom's shift counts from the layer in which it lies. No shift between the two layers is given, since this model's interface dipole is probably far from a real stack's. Each binding energy is calculated as a difference from the same line in a gas, and put on an absolute scale by the measured O 1s at 539.9 eV in H₂O (as given in Huang, J. Chem. Theory Comput., 20, 7990, 2024) and Zn 2p₃/₂ at 1029.1 eV in Zn (as given in J. Chem. Phys., 68, 696, 1978). A shift uses no measured value. The valence edge of amorphous In₃GaZn₂O₈ is its bulk's, at the layer's middle in the clean stack, in each functional's own bands, and a crystal's includes spin–orbit coupling. Its distance from this cell's last filled level is our DFT code's, with r²SCAN's for PBEsol. A measurement from the Fermi level is higher by that level's height over the edge. An IAO charge is an atom's charge in our DFT code's intrinsic atomic orbitals, in HSE06, without the hole. Atoms keep their numbers in the clean stack. A depth counts from the plane that divides two layers, which an interface's own atoms can lie on either side of. Interface 1 is amorphous In₃GaZn₂O₈ under amorphous HfO₂. Interface 2 is amorphous In₃GaZn₂O₈ over amorphous HfO₂. Added atoms follow the last. A change is an atom's binding energy with the defect, less its own in the clean stack. Places in Å count from the defect's centre, with z across the layers. A size check is what a cell of twice the area, relaxed again, would add to a line's initial-state part, going by the potential at that atom in our DFT code's HSE06. The values don't include it.", "mean_lines_of_the_clean_stack": [{"line": "Zn 2p", "layer": "amorphous In₃GaZn₂O₈", "inner_atoms": 9, "of_which_a_hole_counts_in_the_mean": 3, "shift_eV": "the zero", "Zn 2p₃/₂ binding energy from the valence edge of amorphous In₃GaZn₂O₈, eV": {"HSE06": 1019.09, "r²SCAN": 1019.82, "PBEsol": 1019.96}, "standard_deviation_of_their_initial_state_shifts_in_PBEsol_eV": 0.28, "slope_of_the_layer's_initial_state_shifts_along_z_in_PBEsol_eV_per_nm": -0.44, "part of the line that is screening by the other layers, in the continuum model, eV": 0.0}, {"line": "O 1s", "layer": "amorphous In₃GaZn₂O₈", "inner_atoms": 45, "of_which_a_hole_counts_in_the_mean": 3, "shift_eV": "the zero", "O 1s binding energy from the valence edge of amorphous In₃GaZn₂O₈, eV": {"HSE06": 527.84, "r²SCAN": 528.68, "PBEsol": 529.04}, "standard_deviation_of_their_initial_state_shifts_in_PBEsol_eV": 0.3, "slope_of_the_layer's_initial_state_shifts_along_z_in_PBEsol_eV_per_nm": -0.44, "part of the line that is screening by the other layers, in the continuum model, eV": 0.0}, {"line": "O 1s", "layer": "amorphous HfO₂", "inner_atoms": 43, "of_which_a_hole_counts_in_the_mean": 3, "shift_eV": "the zero", "standard_deviation_of_their_initial_state_shifts_in_PBEsol_eV": 0.28, "slope_of_the_layer's_initial_state_shifts_along_z_in_PBEsol_eV_per_nm": 0.06, "part of the line that is screening by the other layers, in the continuum model, eV": 0.0}], "the_same_atoms_in_the_clean_stack": [{"atom": "O209", "place": "4.6 Å into the amorphous In₃GaZn₂O₈ from interface 1", "bonds_angstrom": {"Zn59": 1.894, "In33": 2.071, "In34": 2.224}, "bond_angles_degrees": [96, 107, 136], "iao_charge": -0.98, "O 1s shift, eV": {"HSE06": -0.7, "r²SCAN": -0.65, "PBEsol": -0.62}, "parts_of_PBEsol's_shift_eV": {"initial_state": -0.43, "final_state": -0.19}}, {"atom": "Zn59", "place": "4.9 Å into the amorphous In₃GaZn₂O₈ from interface 1", "bonds_angstrom": {"O80": 1.89, "O209": 1.894, "O121": 1.981, "O236": 2.037}, "iao_charge": 1.53, "Zn 2p shift, eV": {"HSE06": -0.55, "r²SCAN": -0.52, "PBEsol": -0.46}, "parts_of_PBEsol's_shift_eV": {"initial_state": -0.33, "final_state": -0.13}}], "with_the_defect": [{"charge": "+1", "net_spin_moment_mu_B": 0, "Fermi levels at which our DFT code's HSE06 has it lowest of the charges that stayed at the defect, in eV over the valence edge of amorphous In₃GaZn₂O₈ where that layer comes nearest, in a gap of 2.26 eV": [0.0, 2.26], "place": "3.2 Å into the amorphous In₃GaZn₂O₈ from interface 1", "new_bonds_angstrom": {"O209–H261": 1.01}, "atoms_with_a_hole": [{"atom": "O209", "which": "bonded to the added H", "place": "4.0 Å into the amorphous In₃GaZn₂O₈ from interface 1", "bonds_angstrom": {"H261": 1.006, "Zn59": 1.994, "In33": 2.21, "In34": 2.291}, "iao_charge": -0.87, "O 1s shift, eV": {"HSE06": 1.31, "r²SCAN": 1.3, "PBEsol": 1.14}, "parts_of_PBEsol's_shift_eV": {"initial_state": 0.7, "final_state": 0.44}, "change_eV": {"HSE06": 2.0, "r²SCAN": 1.96, "PBEsol": 1.76}, "parts_of_PBEsol's_change_eV": {"initial_state": 1.13, "final_state": 0.63}, "size_check_eV": -0.01}, {"atom": "Zn59", "which": "2.2 Å from the defect's centre", "place": "5.0 Å into the amorphous In₃GaZn₂O₈ from interface 1", "bonds_angstrom": {"O80": 1.889, "O121": 1.939, "O236": 1.941, "O209": 1.994}, "iao_charge": 1.53, "Zn 2p shift, eV": {"HSE06": -0.01, "r²SCAN": 0.0, "PBEsol": 0.01}, "parts_of_PBEsol's_shift_eV": {"initial_state": 0.12, "final_state": -0.11}, "change_eV": {"HSE06": 0.54, "r²SCAN": 0.51, "PBEsol": 0.47}, "parts_of_PBEsol's_change_eV": {"initial_state": 0.45, "final_state": 0.02}, "size_check_eV": 0.0}], "near_atoms_angstrom": {"H261": [0.0, 0.0, 0.0], "O209": [0.55, -0.01, -0.84], "O104": [-1.01, -0.53, 1.12], "Zn59": [-1.15, -0.16, -1.87], "In33": [2.27, -0.86, 0.25], "O114": [2.15, 1.28, 0.71], "Ga19": [-1.28, -2.32, 0.45], "In34": [1.55, 2.01, -1.27], "O121": [-1.4, -2.05, -1.52], "O80": [-2.48, 1.02, -1.23], "In28": [-2.89, 0.5, 0.81], "O213": [1.6, -1.75, 1.94], "Hf161": [-0.07, -1.02, 3.16], "O251": [0.18, -3.4, 0.06], "O188": [-0.12, 2.64, -2.28], "In29": [0.57, -2.85, -2.01], "O197": [2.52, -2.3, -1.34]}, "PBEsol's initial-state changes of the near atoms' lines, with no hole, eV": {"O209 1s": 1.13, "O104 1s": 0.41, "Zn59 2p": 0.45, "In33 3d": 0.41, "O114 1s": 0.18, "Ga19 2p": 0.23, "In34 3d": 0.24, "O121 1s": 0.25, "O80 1s": 0.13, "In28 3d": 0.19, "O213 1s": 0.16, "Hf161 4f": 0.14, "O251 1s": 0.12, "O188 1s": 0.16, "In29 3d": 0.22, "O197 1s": 0.35}}], "agreement_of_the_functionals_on_the_changes": {"margin": 0.1, "all methods": {"on_each_atom's_sign": {"agree": 2, "disagree": 0}, "on_each_pair's_order": {"agree": 1, "disagree": 0}}, "r²SCAN against HSE06": {"on_each_atom's_sign": {"agree": 2, "disagree": 0}, "on_each_pair's_order": {"agree": 1, "disagree": 0}, "mean_difference": -0.035, "mean_absolute_difference_as_percent_of_the_mean_size": 2.8, "mean_absolute_difference_in_changes_between_atoms_as_percent_of_their_mean_size": 0.7}, "PBEsol against HSE06": {"on_each_atom's_sign": {"agree": 2, "disagree": 0}, "on_each_pair's_order": {"agree": 1, "disagree": 0}, "mean_difference": -0.155, "mean_absolute_difference_as_percent_of_the_mean_size": 12.2, "mean_absolute_difference_in_changes_between_atoms_as_percent_of_their_mean_size": 11.6}}, "median minutes for one hole on 32 CPUs, with each functional starting from the last one's orbitals": {"PBEsol": 8.3, "r²SCAN": 8.3, "HSE06": 96.7}, "run_times": ["single points of the ground state in VASP, in PBEsol, then r²SCAN, then HSE06, 2 runs (260 to 261 atoms): 7,862 to 9,295 s each on 32 vCPUs (AMD EPYC).", "single points with a core hole in VASP, in PBEsol, then r²SCAN, then HSE06, 13 runs (260 to 261 atoms): 4,225 to 14,204 s each on 32 vCPUs (AMD EPYC, Intel Xeon)."]}